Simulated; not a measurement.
{"formula": "Ca2AlRhO6", "space_group": "C2/m", "property": "electric field gradients and quadrupole couplings", "method": {"name": "r²SCAN", "program": "dft", "known_error": "In our tests on 74 crystals, none a known magnet or with a U, 83 quadrupole couplings lay typically 10% from the measured ones, but small ones can be far off, and in four salts with nearly degenerate d orbitals Fe's Mössbauer splittings were mostly 1.6 to 3 times too large."}, "notes": ["The gradients are for atoms at rest. Vzz is the tensor's principal value of largest size. A coupling is the size of eQVzz/h, for the isotope's tabulated quadrupole moment Q (Stone, IAEA, INDC(NDS)-0833, 2021). A site's number counts its element's sites in the structure's order.", "The gradients are those of the magnetic state, whose order, uneven filling of the orbitals or slight distortion can give a site a gradient or an asymmetry that the structure's symmetry forbids. Where it makes a site's atoms differ, the largest is given. An NQR line leaves out the hyperfine field of that order, which would split it.", "The remaining notes are on the crystal's structure and ground state.", "Without a U, r²SCAN can turn an insulating oxide or halide with moments into a metal.", "r²SCAN can give a metal moments that are too large, or that the real one lacks, and can choose the wrong order."], "caution": "Some of these results are doubtful; see the notes after them.", "structure": {"cell": {"a": 9.208, "b": 5.317, "c": 5.376, "beta": 125.7}, "sites": [["Ca", "4i", 0.2507, 0, 0.7602], ["Al", "2a", 0, 0, 0], ["Rh", "2d", 0, 0.5, 0.5], ["O", "4i", 0.2455, 0, 0.3264], ["O", "8j", 0.0439, 0.246, 0.7981]], "relaxed_in": "r²SCAN", "starting_structure": "a calculated one from the Alexandria database"}, "values": {"sites": {"Ca": {"Vzz_1e21_V_per_m2": -2.32, "asymmetry": 0.43, "isotope": "43Ca", "quadrupole_coupling_size_MHz": 2.29, "highest_NQR_line_MHz": 0.482}, "Al": {"Vzz_1e21_V_per_m2": 0.21, "asymmetry": 0.88, "Vzz_axis": "along b", "isotope": "27Al", "quadrupole_coupling_size_MHz": 0.741, "highest_NQR_line_MHz": 0.2}, "Rh": {"Vzz_1e21_V_per_m2": -0.72, "asymmetry": 0.61}, "O1": {"Vzz_1e21_V_per_m2": 8.8, "asymmetry": 0.26, "isotope": "17O", "quadrupole_coupling_size_MHz": 5.45, "highest_NQR_line_MHz": 1.61}, "O2": {"Vzz_1e21_V_per_m2": 8.88, "asymmetry": 0.05, "isotope": "17O", "quadrupole_coupling_size_MHz": 5.5, "highest_NQR_line_MHz": 1.65}}}, "ground_state": {"method": "r²SCAN", "program": "dft", "energy_above_hull_meV_per_atom": 36, "magnetic_order": "ferromagnetic"}, "notes_on_the_results": {"notes": ["By Löwdin's projections, Al's p orbital along the axis of Vzz holds 0.46 electrons, and the two across it 0.46 each on average. These counts move charge from anions to cations, so they compare only between sites with like neighbours, and to about 0.03 electron. In our tests an imbalance of under 0.2 electron followed the gradient poorly.", "At Ca, Rh, O1 and O2, a coarser mesh of k-points may change the gradient by up to a quarter, or by 0.04 × 10²¹ V/m² where it is small.", "Where the asymmetry is near 1, Vzz's sign and axis say little.", "The remaining notes are on the crystal's structure and ground state.", "The ground state leaves out spin–orbit coupling, which is strong on Rh, and can change or remove the moments, and with them the order and any gap."]}, "run_times": {"this_property": ["r²SCAN single point with electric field gradients, 2 runs (10 atoms, spin-polarised): 56 s (12×12×12 k-mesh) and 97 s (3,840 k-points) on 16 vCPUs (AMD EPYC).", "r²SCAN single point (10 atoms, 10×10×10 k-mesh, spin-polarised): 50 s on 16 vCPUs (AMD EPYC).", "Together these used 54 vCPU-minutes."]}}